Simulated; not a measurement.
{"formula": "HgOsBr6", "space_group": "C2/c", "property": "magnetic ground state among collinear orders", "method": {"name": "r²SCAN+rVV10", "program": "dft", "known_error": "On insulators without a U in our tests, it told rightly whether a magnet has a net moment or is an antiferromagnet in 124 of 135, missed measured ordered moments by 0.4 μB on average, and gave an order to 9 of 22 that really have none. Its competing phases and elements may have used any of our builds. Put on one zero, their energies agreed within 0.13 meV per atom in nine of ten, but about one magnetic run in fifty ended in another state."}, "notes": ["The moments are spins alone, and a site's is that within a sphere whose radius is about 0.4 of its atom's shortest bond. That holds only a third to three quarters of a 4d or 5d ion's spin.", "A label such as Br2 counts that element's sites, in the structure's order.", "The values with spin–orbit coupling rest on a further run, with no atom moved and the spins started along c. All the others leave it out.", "Without a U, the gap in r²SCAN+rVV10 of a compound with moments on an open d shell can be several times too narrow.", "With spin–orbit coupling a gap in r²SCAN+rVV10 is usually too narrow, so it needn't be nearer the real one than the gap without.", "The magnetic orders were compared without spin–orbit coupling, which is strong on Os, and can change which is lowest."], "caution": "Some of these results are doubtful; see the notes after them.", "structure": {"cell": {"a": 8.104, "b": 10.446, "c": 11.683, "beta": 100.17}, "sites": [["Hg", "4e", 0, 0.223, 0.25], ["Os", "4c", 0.25, 0.25, 0], ["Br", "8f", 0.0289, 0.3291, 0.464], ["Br", "8f", 0.1136, 0.0672, 0.8972], ["Br", "8f", 0.2189, 0.3713, 0.8126]], "relaxed_in": "r²SCAN+rVV10", "starting_structure": "a calculated one from the Alexandria database"}, "values": {"magnetic_order": "antiferromagnetic", "kind_of_order_is_decided_in_this_method": true, "net_moment_μB_per_formula_unit": 0.0, "site_moments_μB": {"Os": [1.12, -1.12], "Br2": [0.13, -0.13]}, "with_spin_orbit": {"sizes_of_spin_moments_μB": {"Os": 1.06}}, "without_it_on_the_same_k_points": {"sizes_of_spin_moments_μB": {"Os": 1.12}}, "list_of_orders": [{"order": "the ground state's order (spins opposed in all of the Os–Os pairs at 6.54 Å and all at 6.62 Å)", "energy_meV_per_magnetic_atom": -32}, {"order": "spins opposed in half of the Os–Os pairs at 6.54 Å and half at 6.62 Å", "energy_meV_per_magnetic_atom": -26}, {"order": "spins opposed in half of the Os–Os pairs at 6.54 Å and all at 6.62 Å", "energy_meV_per_magnetic_atom": -25}, {"order": "spins opposed in none of the Os–Os pairs at 6.54 Å and all at 6.62 Å", "energy_meV_per_magnetic_atom": -17.8}, {"order": "parallel spins", "energy_meV_per_magnetic_atom": 0}]}, "ground_state": {"method": "r²SCAN+rVV10", "program": "dft", "energy_above_hull_meV_per_atom": 26}, "notes_on_the_results": {"notes": ["By their coarse meshes of k-points, the list's energies can be several meV off.", "Spins are opposed in all of the Os–Os pairs at 6.49 Å and in all at 6.61 Å. The spins form alternating (100) layers, 4.0 Å apart. With its spins parallel, the net moment is 2.00 μB per formula unit, which counts the spin outside the spheres too.", "This is the lowest state found from 13 collinear starts. The list's distances and energies, per Os, are from rougher runs with fewer k-points, on the structure relaxed from parallel spins. With the two compared states relaxed and with the full k-points, this state lies 33 meV per Os below parallel spins. The list leaves out further states, from −12.6 up.", "The ground state's band edges weren't searched for again with spin–orbit coupling, so its gap with that may be too wide.", "By the formula's charges, its Os has four 5d electrons, and in an octahedron spin–orbit coupling usually leaves such an ion with no moment (J = 0). So the real crystal may well have no moments on Os, and no order of them. In our tests K₂OsBr₆ and Ba₂YIrO₆ kept their moments even with the coupling, though both are really non-magnetic (Warzanowski et al., doi:10.1103/PhysRevB.108.125120, 2023; and Hammerath et al., arXiv:1707.06027, 2017)."]}}